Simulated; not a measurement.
{"formula": "La3Y2Co2", "space_group": "C2/m", "property": "magnetic ground state among collinear orders", "method": {"name": "r²SCAN", "program": "dft", "known_error": "On metals of V to Ni other than oxides and halides in our tests, it told rightly whether a magnet has a net moment or is an antiferromagnet in 82 of 96, made strong magnets' net moments 14% too large on average, and gave moments to 13 of 22 that have no magnetic order. Its competing phases and elements may have used any of our builds. Put on one zero, their energies agreed within 0.13 meV per atom in nine of ten, but about one magnetic run in fifty ended in another state."}, "notes": ["The moments are spins alone, and a site's is that within a sphere whose radius is about 0.4 of its atom's shortest bond.", "r²SCAN puts the magnetic metals Cr, Fe and Co too low in energy beside many of their compounds, so one that has been made can seem unstable, most of all where that element is among its competing phases.", "Plain r²SCAN's moments in the antiferromagnetic metals that we tested were about right where the measured ones are large, but 1 to 2 μB too high where those are about 2 μB or less. Plain r²SCAN also gives moments, small or large, to many metals that have no magnetic order."], "caution": "Some of these results are doubtful; see the notes after them.", "structure": {"cell": {"a": 12.532, "b": 3.76, "c": 9.398, "beta": 117.16}, "sites": [["La", "2a", 0, 0, 0], ["La", "4i", 0.1125, 0, 0.4317], ["Y", "4i", 0.3258, 0, 0.1829], ["Co", "4i", 0.3169, 0, 0.7528]], "relaxed_in": "r²SCAN", "starting_structure": "a calculated one from the Alexandria database"}, "values": {"magnetic_order": "antiferromagnetic", "kind_of_order_is_decided_in_this_method": true, "net_moment_μB_per_formula_unit": 0.0, "site_moments_μB": {"Y": [0.06, -0.06], "Co": [1.36, -1.36]}, "list_of_orders": [{"order": "the ground state's order (spins opposed in all of the Co–Co pairs at 4.65 Å and all at 4.81 Å)", "energy_meV_per_magnetic_atom": -49}, {"order": "spins opposed in none of the Co–Co pairs at 4.65 Å and all at 4.81 Å", "energy_meV_per_magnetic_atom": -36}, {"order": "spins opposed in all of the Co–Co pairs at 4.65 Å and none at 4.81 Å", "energy_meV_per_magnetic_atom": -29}, {"order": "parallel spins", "energy_meV_per_magnetic_atom": 0}]}, "ground_state": {"method": "r²SCAN", "program": "dft", "energy_above_hull_meV_per_atom": 83}, "notes_on_the_results": {"notes": ["By their coarse meshes of k-points, the list's energies can be several meV off.", "Spins are parallel out to 3.76 Å, and opposed in all of the Co–Co pairs at 4.65 Å and in all at 4.81 Å. The spins form alternating (001) layers, 4.2 Å apart. Only some starts reach its moments, and DFT often gives such a metal moments that the real one lacks, so this one's may not be real.", "This is the lowest state found from 18 collinear starts. The list's distances and energies, per Co, are from rougher runs with fewer k-points, on one structure close to the final one. With the two compared states relaxed and with the full k-points, this state lies 36 meV per Co below parallel spins.", "Parallel spins gain 5.5 meV per Co over the state without moments, to which they first led, when they are relaxed from the opposed order's symmetrised structure and larger moments. That shifts atoms by up to 0.21 Å, and the gain includes any tilts or other moves that come with it. The comparison of the orders is with that state."]}}